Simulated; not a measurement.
{"formula": "YAuSn", "space_group": "P6_3mc", "property": "surface energy and work function", "of": {"face": "(0 0 0 1)", "terminations": ["Y, with Au at 1.28 Å beneath it as cut", "Sn, with Au at 0.78 Å beneath it as cut"]}, "method": {"name": "r²SCAN on a slab", "program": "dft", "known_error": "In our r²SCAN tests, work functions were 0.2 eV too low on average and up to 0.7 (37 faces of 16 crystals), and five elements' mean surface energies within 21% of measurement; compounds' are untested."}, "notes": ["The surface stress is rough: in our test on one face of a metal, it went from 0.8 to 1.9 N/m with the mesh and the thickness.", "The cut breaks 15.9 Y–Au (3.65 Å), 15.9 Y–Sn (3.18 Å), 5.3 Au–Sn (2.96 Å) and 5.3 Y–Y (3.74 Å) bonds per nm², for the two new faces together.", "The slab's two sides differ, so its energy and stress are their means, and any pair of numbers is in the order of the terminations.", "The slab is bare and stoichiometric. A learned potential (PET-OMat) chose its cut and starting positions, from which r²SCAN relaxed it, with its middle held. A reconstruction may have been missed, and no other thickness was tried.", "The values leave out spin–orbit coupling.", "The remaining notes are on the crystal's structure and ground state.", "A real form can lie above another if it is made at high pressure or temperature. DFT can also misrank two forms, as r²SCAN puts rutile above anatase, and hcp Co above bcc."], "structure": {"cell": {"a": 4.669, "c": 7.481}, "sites": [["Y", "2a", 0, 0, 0], ["Au", "2b", "1/3", "2/3", 0.1712], ["Sn", "2b", "1/3", "2/3", 0.775]], "relaxed_in": "r²SCAN", "starting_structure": "a measured one from the Crystallography Open Database", "slab": {"atoms": 12, "thickness_A": 15.0, "surface_cell": {"a": 4.67, "b": 4.67, "gamma": 120.0}}}, "values": {"mean_surface_energy_J_per_m2": 1.27, "work_function_eV": [2.24, 4.28], "mean_tensile_surface_stress_averaged_over_directions_N_per_m": 0.2, "outer_atoms_move_out_from_slab_middle_A": [{"Y": -0.07}, {"Sn": -0.19}]}, "ground_state": {"method": "r²SCAN", "program": "dft", "energy_above_hull_meV_per_atom": 51, "magnetic_order": "none"}, "notes_on_the_results": {"notes": ["Another cut of this face gives 1.31 J/m², as the mean of its two sides.", "The remaining notes are on the crystal's structure and ground state.", "The crystal lies 51 meV per atom above another structure of this formula, one built by analogy with a form of HoAuSn, in space group F-43m."]}, "run_times": {"this_property": ["The learned potential PET-OMat, first guess at the structure, which DFT may not use (6 atoms): 9 s on 4 vCPUs (Intel Xeon).", "The learned potential PET-OMat, screening and relaxations of candidate slabs, 3 runs (at most 112 atoms): from 27 s (1 face) to 4.5 min (12 faces) on 16 vCPUs, summing to 6.0 min.", "r²SCAN relaxation in a fixed cell, 6 runs (cell with vacuum): from 13 s (12 atoms, 64 k-points, 4 steps) to 4.9 min (60 atoms, 16 k-points, 7 steps) on 16 vCPUs (AMD EPYC), summing to 11 min.", "r²SCAN single point, 7 runs: from 31 s (12 atoms, 756 k-points) to 3.2 min (60 atoms, 30 k-points, cell with vacuum) on 16 vCPUs (AMD EPYC), summing to 10 min.", "r²SCAN single point, 4 runs: from 26 s (6 atoms, 1,296 k-points) to 1.9 min (6 atoms, 1,632 k-points) on 4 vCPUs (AMD EPYC), summing to 4.7 min.", "Together these used 7.6 vCPU-hours.", "These runs were for 6 cuts of its faces together."]}}